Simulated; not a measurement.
{"formula": "Sr3Sc2O6", "space_group": "I4/mmm", "property": "point defect", "of": {"defect": "Sr vacancy", "site": ["Sr", "4e", 0, 0, 0.1811]}, "method": {"name": "HSE06 supercell at one k-point, with the atoms held where r²SCAN left them after a search in PBEsol, and corrected for its size", "program": "VASP 6.6.1, with our DFT code for the band gap and the permittivities, and pydefect 0.10.1 for the correction", "known_error": "This sort of defect wasn't checked systematically, but donors' levels deeper than 0.1 eV were 0.3 eV from measured ones on average, and anion vacancies' 0.5 eV; it binds localised holes less deeply than our study in r²SCAN, by up to 2 eV in the widest gaps."}, "notes": ["At a charge of 0 or above, the vacancy's holes can bond the anions around it in many ways. So further starting structures brought those anions together, or moved one towards the empty site. The most promising new structures, if any, were also relaxed in r²SCAN, and count where it finds them clearly lower. A still lower one isn't ruled out.", "The remaining notes are on the crystal's structure and ground state.", "The gap in r²SCAN is typically 20 to 30% too narrow, by our tests."], "caution": "Some of these results are doubtful; see the notes after them.", "values": {"host_band_gap_eV": 4.04, "stable_charges": null, "transition_levels": [{"charges": "0/-1", "above_valence_band_eV": null, "below_conduction_band_eV": null}, {"charges": "-1/-2", "above_valence_band_eV": null, "below_conduction_band_eV": null}]}, "structure": {"cell": {"a": 4.056, "c": 20.066}, "sites": [["Sr", "2a", 0, 0, 0], ["Sr", "4e", 0, 0, 0.1811], ["Sc", "4e", 0, 0, 0.3986], ["O", "4e", 0, 0, 0.3013], ["O", "8g", 0, 0.5, 0.0826]], "relaxed_in": "r²SCAN", "starting_structure": "a calculated one, made by putting other elements into a structure from the Materials Project or the Crystallography Open Database and relaxing it with the learned potential PET-OMat"}, "ground_state": {"method": "r²SCAN", "program": "our DFT code", "energy_above_hull_meV_per_atom": 35, "magnetic_order": "none"}, "notes_on_the_results": {"notes": ["Charges from +2 to −2 were calculated, in a supercell of 99 atoms whose images lie 12.2 Å apart. There, at one mean-value k-point, away from Γ, VASP relaxed 28 defect structures with PBEsol, and then, with r²SCAN, the best at each charge that the defect held. A relaxation stops, often at its first step in the second functional, once it is predicted to gain under 4 meV more in the first or 8 meV in the second, and that gain is counted. One that runs out of steps may have up to 50 meV left. The size correction (after Kumagai and Oba) uses a static permittivity of 14 to 30 by axis. Of two sites it is on the one that is lowest at a charge of −2, by 0.96 eV in PBEsol. Its other charges were started only there, and on another site its levels may differ.", "VASP then ran HSE06 on two of the defect's structures and on the perfect cell, with the atoms held. Those are the states that were stable in r²SCAN or might become so, and the hybrid hasn't tested any other charge. The valence-band top is the perfect cell's highest level, moved by r²SCAN's step from its k-point to the true top, and the gap of 4.0 eV is HSE06's by our DFT code.", "As the Fermi level rises through the gap, the defect's charge seems to go from 0 to −1, then −2. (0/−1) isn't settled: at a charge of 0, a further hole may well be held like the one before it, but this method can't show by how much. (−1/−2) isn't settled: at a charge of −1, the study in r²SCAN, with self-interaction taken out, traps its hole, and the hybrid binds it less than that study does, and by under 0.6 eV if at all, on a structure from that study. It isn't known whether the defect can turn positive.", "Counting from the valence-band top, the study from r²SCAN's energies, in the same gap, has (0/−1) not settled; (−1/−2) at 0.81 eV. That study's energy at a charge of −1 isn't plain r²SCAN's, whose self-interaction tends to spread a carrier. The trapped hole's energy is taken from its orbital, as calculated in the same structure without that carrier.", "At a charge of −2, its 9 nearest O (at first 2.41 to 2.89 Å away) move by 0.1 to 0.3 Å outwards.", "With self-interaction taken out, the study in r²SCAN traps a hole 0.81 eV from the valence-band top, at a charge of −1. Methods can differ by half an eV or more on such a carrier, even on one structure.", "These further numbers aren't settled. A state at a charge of −1 isn't counted, since a carrier is bound less than in r²SCAN with its self-interaction taken out. If it is counted, then by HSE06's own states, at −1 and −2, (−1/−2) lies 0.43 eV above the valence-band top.", "HSE06 often makes so wide a gap too narrow, by a few tenths of an eV or, in the widest, by over 2 eV, so levels may lie further from one edge or both than is given, and one just inside the true gap may be missed."]}, "run_times": {"this_property": ["Our DFT code, r²SCAN single point (11 atoms, 64 k-points): 7 s on 4 vCPUs (AMD EPYC).", "Our DFT code, HSE06 single point with band energies (11 atoms, 49 k-points, bands at 2 k-points): 30 s on 16 vCPUs (AMD EPYC).", "Our DFT code, r²SCAN single point with band energies (11 atoms, 147 k-points, bands at 4 k-points): 10 s on 4 vCPUs (AMD EPYC).", "Our DFT code, r²SCAN DFPT Γ-point phonons, permittivity and Born charges with their ground state (11 atoms, 64 k-points, further k-points of its own for the field's response): 15 s on 16 vCPUs (AMD EPYC).", "pydefect, finite-size charge corrections, 32 runs: 2 to 5 s each on 4 vCPUs, summing to 78 s.", "Its runs, timed or not, include those on the perfect crystal, and the semilocal search for the defect's structures."]}}